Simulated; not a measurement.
{"conductor": "Rh (fcc)", "boundary": "Σ11 (113)[1-10] symmetric tilt boundary", "disorientation_deg": 50.5, "guest": "O", "series": ["The resistance that guests add to the Σ11 (113)[1-10] symmetric tilt boundary of Rh (fcc)", "The resistance that O adds to conductors' grain boundaries"], "method": "Landauer transmission at zero bias between two semi-infinite perfect crystals, from plane-wave PAW DFT in our DFT code, in r²SCAN, PBEsol and LAK (the meta-GGA of Lebeda, Aschebrock and Kümmel), all on one structure. The junction's potential comes from a slab of 46 atoms, with about 15 Å or more of each crystal, k-points that span 38 Å or more, a Gaussian smearing of 0.1 eV and no search for lower electronic states. The program then solved that slab again with Fermi–Dirac occupations at 300 K, on k-points that it chose for an error of 1% in the resistance (450 inequivalent ones in r²SCAN, where the table of runs counts the first run's). Each crystal's potential comes from a bulk run of its own. The plane waves fade out smoothly around 540 eV in r²SCAN, 510 eV in PBEsol and 570 eV in LAK. The conductance per area, G, is averaged over the electrons' energies at 300 K, with the atoms at rest, and is summed over 1,252 inequivalent k-points in r²SCAN, which the program refined. With G₁ and G₂ the perfect crystals' ballistic conductances, the specific resistance is 1/G − (1/G₁ + 1/G₂)/2, a formula that takes the arriving electrons' directions to be randomised. 1 fΩ m² is 10⁻¹⁵ Ω m². Those sizes and methods are of the cell with 8.35 guests per nm². The clean boundary has the same cutoffs, in its own repeat.", "structure_found_by": "The clean boundary is flat, ordered and at 0 K. 3,020 trials on interatomic potentials, ranked by the learned potential PET-MAD, proposed its forms. r²SCAN relaxed the best in a periodic bicrystal, whose boundaries are about 14 Å apart, and this is the lowest that ended soundly, or the simplest that ties with it. It was then set between two perfect crystals at r²SCAN's lattice, which were held at the offset of that bicrystal's grains, and r²SCAN relaxed the 22 Å between them again, in a slab with about 7 Å or more of each. At 1.19 guests per nm², a learned potential proposed the guest's sites, r²SCAN relaxed 7 of them, and the lowest sound one was taken. Each denser cell starts from that site in a smaller repeat, with no new search, so it needn't be the lowest form at its coverage, and whether it would form wasn't calculated. Every cell was relaxed as a bicrystal with guests at one of its two boundaries, whose grains could part and slide, and then between perfect crystals as the clean one was. The guests are an ordered array, and not a random one. The dilute guest had no moment over 0.1 μB, so no cell has spin.", "tests": "On 15 ordered grain boundaries in 11 conductors, 25 Å of each crystal in the slab changed the resistance by at most 0.5%. Relaxing a region about 10 Å thicker around each of those boundaries changed its resistance by at most 2%. As a second code, SIESTA with TBtrans repeated 200 of our smaller ordered boundaries in PBEsol, on the same structures and by the same formula. Of those, 95 had a guest, and 183 were drawn at random. It gave no result on 2 more. Our DFT code's whole resistance differed from SIESTA's by a median 1.3%, and by at most 20%. In seven null tests, in which the guest was the host's own atom in a shaken supercell, the resistance came within 1.5% of the clean boundary's, and our margin for a real change is twice that. Without the refined run, what the guests add in the main method moved by a median 0.2% of the clean boundary's resistance, and by at most 3%, in 51 cells of 19 cases. A null test at copper's coherent twin was then 3.6% off, so without that run the margin is 7% at a boundary that reflects under a tenth.", "lab_check": "We found no usable measurement of what a known amount of an impurity adds to a boundary's resistance. On elemental metals' clean boundaries this method missed its lab check, as in earlier studies, since real polycrystals resisted up to several times as much.", "the_dilute_site": {"about": "In r²SCAN, PBEsol and RPBE, on r²SCAN's structures, scaled to each method's lattice, at a fixed length and at 0 K. A negative energy favours the boundary over the guest's lowest site in the bulk. In 20 tests, twice the area moved such an energy by about 0.04 eV on average (3 to 6% of the mean size), and by 0.2 eV at most. The lab check above isn't of these energies.", "sort": "an added atom", "distance_from_the_boundary's_plane_A": 0.0, "segregation_energy_eV": {"r²SCAN": -0.64, "PBEsol": -0.71, "RPBE": -0.55}}, "by_coverage": [{"guests_per_nm2": 1.19, "guests'_spacing_along_their_rows_and_between_those_A": [8.9, 9.4], "doubts": ["Some of these results are doubtful; see the notes after them."], "results": {"r²SCAN": {"specific_resistance_fOhm_m2": 0.24, "conductance_per_fOhm_m2": 1.508, "perfect_crystal's_ballistic_conductance_per_fOhm_m2": 2.36, "percent_of_channels_reflected": 36.2, "program's_estimate_of_the_k_sum's_error_in_the_conductance_percent": 0.8}, "PBEsol": {"specific_resistance_fOhm_m2": 0.245, "conductance_per_fOhm_m2": 1.49, "perfect_crystal's_ballistic_conductance_per_fOhm_m2": 2.35, "percent_of_channels_reflected": 36.6, "program's_estimate_of_the_k_sum's_error_in_the_conductance_percent": 0.9}, "LAK": {"specific_resistance_fOhm_m2": 0.234, "conductance_per_fOhm_m2": 1.527, "perfect_crystal's_ballistic_conductance_per_fOhm_m2": 2.38, "percent_of_channels_reflected": 35.8, "program's_estimate_of_the_k_sum's_error_in_the_conductance_percent": 0.9}}, "clean_boundary's_specific_resistance_fOhm_m2": {"r²SCAN": 0.194, "PBEsol": 0.201, "LAK": 0.186}, "added_resistance_fOhm_m2": {"r²SCAN": 0.046, "PBEsol": 0.044, "LAK": 0.048}, "added_as_percent_of_the_clean": {"r²SCAN": 23, "PBEsol": 22, "LAK": 26}, "agreement": "All 3 methods with a value have it raise the resistance, by 22% to 26%.", "in_r²SCAN": {"guest's_neighbours_within_1.25_times_its_shortest_bonds_A": {"Rh": [1.97, 2.03, 2.03, 2.04, 2.04]}, "widening_over_the_clean_boundary_A": 0.06, "grains'_slide_from_the_start_A": 0.0, "largest_change_in_a_distance_under_3.5_A_from_the_start_A": 0.01, "guest's_Bader_charge_e": -0.92}, "notes_on_the_results": {"doubts": ["In r²SCAN and PBEsol and LAK this cell or the clean one lacks the second, refined self-consistent run, so their difference is less sure."]}}, {"guests_per_nm2": 2.78, "guests'_spacing_along_their_rows_and_between_those_A": [6.0, 6.0], "results": {"r²SCAN": {"specific_resistance_fOhm_m2": 0.294, "conductance_per_fOhm_m2": 1.393, "perfect_crystal's_ballistic_conductance_per_fOhm_m2": 2.36, "percent_of_channels_reflected": 41.0, "program's_estimate_of_the_k_sum's_error_in_the_conductance_percent": 0.8}, "PBEsol": {"specific_resistance_fOhm_m2": 0.296, "conductance_per_fOhm_m2": 1.384, "perfect_crystal's_ballistic_conductance_per_fOhm_m2": 2.34, "percent_of_channels_reflected": 40.9, "program's_estimate_of_the_k_sum's_error_in_the_conductance_percent": 0.8}, "LAK": {"specific_resistance_fOhm_m2": 0.291, "conductance_per_fOhm_m2": 1.407, "perfect_crystal's_ballistic_conductance_per_fOhm_m2": 2.38, "percent_of_channels_reflected": 40.9, "program's_estimate_of_the_k_sum's_error_in_the_conductance_percent": 0.7}}, "clean_boundary's_specific_resistance_fOhm_m2": {"r²SCAN": 0.194, "PBEsol": 0.201, "LAK": 0.186}, "added_resistance_fOhm_m2": {"r²SCAN": 0.1, "PBEsol": 0.094, "LAK": 0.105}, "added_as_percent_of_the_clean": {"r²SCAN": 51, "PBEsol": 47, "LAK": 56}, "agreement": "All 3 methods with a value have it raise the resistance, by 47% to 56%.", "in_r²SCAN": {"guest's_neighbours_within_1.25_times_its_shortest_bonds_A": {"Rh": [1.98, 2.04, 2.04, 2.04, 2.04]}, "widening_over_the_clean_boundary_A": 0.14, "grains'_slide_from_the_start_A": 0.0, "largest_change_in_a_distance_under_3.5_A_from_the_start_A": 0.13, "guest's_Bader_charge_e": -0.91}}, {"guests_per_nm2": 8.35, "guests'_spacing_along_their_rows_and_between_those_A": [2.7, 4.5], "results": {"r²SCAN": {"specific_resistance_fOhm_m2": 0.482, "conductance_per_fOhm_m2": 1.102, "perfect_crystal's_ballistic_conductance_per_fOhm_m2": 2.35, "percent_of_channels_reflected": 53.1, "program's_estimate_of_the_k_sum's_error_in_the_conductance_percent": 0.7}, "PBEsol": {"specific_resistance_fOhm_m2": 0.47, "conductance_per_fOhm_m2": 1.115, "perfect_crystal's_ballistic_conductance_per_fOhm_m2": 2.34, "percent_of_channels_reflected": 52.4, "program's_estimate_of_the_k_sum's_error_in_the_conductance_percent": 0.7}, "LAK": {"specific_resistance_fOhm_m2": 0.492, "conductance_per_fOhm_m2": 1.097, "perfect_crystal's_ballistic_conductance_per_fOhm_m2": 2.38, "percent_of_channels_reflected": 53.9, "program's_estimate_of_the_k_sum's_error_in_the_conductance_percent": 0.7}}, "clean_boundary's_specific_resistance_fOhm_m2": {"r²SCAN": 0.194, "PBEsol": 0.201, "LAK": 0.186}, "added_resistance_fOhm_m2": {"r²SCAN": 0.288, "PBEsol": 0.268, "LAK": 0.306}, "added_as_percent_of_the_clean": {"r²SCAN": 148, "PBEsol": 133, "LAK": 164}, "agreement": "All 3 methods with a value have it raise the resistance, by 133% to 164%.", "in_r²SCAN": {"guest's_neighbours_within_1.25_times_its_shortest_bonds_A": {"Rh": [1.92, 2.14, 2.14, 2.14, 2.15]}, "widening_over_the_clean_boundary_A": 0.53, "grains'_slide_from_the_start_A": 0.05, "largest_change_in_a_distance_under_3.5_A_from_the_start_A": 0.42, "guest's_Bader_charge_e": -0.91}}], "the_boundary": {"about": "In r²SCAN, for the clean boundary in the periodic bicrystal. A bond joins atoms within 3.24 Å. An atom is disturbed if its neighbours lie, as a root mean square, over a tenth of the shortest bond from their places in either grain.", "lattice_constants_A": [3.801, 3.801, 3.801], "energy_J_m2": 0.515, "excess_volume_A3_per_A2": 0.12, "repeat's_area_A2": 12.0, "the_boundary's_plane_is": "a mirror", "disturbed_atoms_per_nm2": 25.0, "net_bonds_missing_per_nm2": 8.3, "shortest_distances_A": {"bicrystal": {"Rh–Rh": 2.53}, "bulk": {"Rh–Rh": 2.69}}}, "structure_at_8.35_guests_per_nm2": {"guest's_place_among_the_atoms_between_counted_from_0": 10, "repeat_in_the_plane_A": [[2.6874, 0.0, 0.0], [1.3437, 4.4566, 0.0]], "lower_crystal": {"fills_the_heights_below_A": 2.925, "vectors_A": [[-2.6874, 0.0, 0.0], [1.3437, -4.4566, 0.0], [1.3437, -2.0257, 1.1459]], "atoms_A": [["Rh", 1.342, 0.018, 6.936]]}, "atoms_between_A": [["Rh", 1.342, 1.638, 3.506], ["Rh", 1.342, 4.071, 4.65], ["Rh", 2.686, 2.044, 5.786], ["Rh", 1.342, 0.022, 6.952], ["Rh", 1.342, 2.455, 8.076], ["Rh", 2.686, 0.427, 9.239], ["Rh", 2.686, 2.837, 10.36], ["Rh", 1.343, 0.836, 11.565], ["Rh", 1.342, 3.275, 12.558], ["Rh", 2.689, 0.87, 14.115], ["O", 2.687, 2.789, 14.158], ["Rh", 1.343, 3.331, 15.734], ["Rh", 1.343, 0.898, 16.703], ["Rh", 2.687, 2.891, 17.927], ["Rh", 2.687, 0.481, 19.04], ["Rh", 1.343, 2.507, 20.205], ["Rh", 1.343, 0.074, 21.328], ["Rh", 2.687, 2.095, 22.495], ["Rh", 1.343, 4.121, 23.63], ["Rh", 1.343, 1.687, 24.774]], "upper_crystal": {"fills_the_heights_above_A": 25.355, "vectors_A": [[2.6874, 0.0, 0.0], [-1.3437, 4.4566, 0.0], [-1.3437, 2.0257, 1.1459]], "atoms_A": [["Rh", 1.343, 0.067, 21.344]]}}, "run_times": ["r²SCAN relaxation between two leads, in our DFT code, 2 runs (31 to 32 atoms): 23 to 86 s each on 16 vCPUs (AMD EPYC).", "r²SCAN relaxation of a bicrystal and its third vector, in our DFT code, 2 runs (168 to 169 atoms): 18 to 19 s each on one H200.", "r²SCAN relaxation between two leads, in our DFT code, 2 runs (94 to 218 atoms): 14 to 44 s each on one H200.", "transmission in our DFT code, with no result as it passed its time limit, 3 runs: 7,204 s each on one H200.", "r²SCAN transmission in our DFT code, in which at least one calculation stopped for want of memory: 345 s on 32 vCPUs (AMD EPYC).", "r²SCAN transmission in our DFT code, 2 runs (136 to 316 atoms): 508 to 588 s each on one H200.", "PBEsol transmission in our DFT code, in which at least one calculation stopped for want of memory: 294 s on 32 vCPUs (AMD EPYC).", "PBEsol transmission in our DFT code, 2 runs (136 to 316 atoms): 444 to 479 s each on one H200.", "LAK transmission in our DFT code, in which at least one calculation stopped for want of memory: 175 s on 32 vCPUs (AMD EPYC).", "LAK transmission in our DFT code, 2 runs (136 to 316 atoms): 536 to 701 s each on one H200.", "r²SCAN transmission in our DFT code, 2 runs (45 to 46 atoms): 859 to 7,057 s each on 32 vCPUs (AMD EPYC).", "PBEsol transmission in our DFT code (45 atoms): 71 s on one H100.", "LAK transmission in our DFT code, 2 runs (45 to 46 atoms): 806 to 8,274 s each on 32 vCPUs (AMD EPYC).", "r²SCAN relaxation of a bicrystal and its third vector, in our DFT code, 4 runs (24 to 73 atoms): 17 to 123 s each on 16 vCPUs (AMD EPYC).", "PBEsol transmission in our DFT code (46 atoms): 3,775 s on 32 vCPUs (AMD EPYC)."]}